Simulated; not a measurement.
{"formula": "Sr3SbBO3", "space_group": "P6_3/mmc", "property": "point defect", "of": {"defect": "Te on Sb's site"}, "method": {"name": "r²SCAN supercell at one k-point, searched from several starting structures in PBEsol, corrected for its size, and set against HSE06's band edges", "program": "VASP 6.6.1, with our DFT code for the band edges and the permittivity, and pydefect 0.10.1 for the correction"}, "notes": ["Charges from +1 to −1 were calculated, in a supercell of 64 atoms whose images lie 10.7 Å apart. There, at one mean-value k-point, away from Γ, VASP relaxed eleven defect structures with PBEsol, and then, with r²SCAN, the best at each charge that the defect held. A relaxation stops, often at its first step in the second functional, once it is predicted to gain under 4 meV more in the first or 8 meV in the second, and that gain is counted. One that runs out of steps may have up to 50 meV left. The size correction (after Kumagai and Oba) uses a static permittivity of 10.4 to 11.3 by axis.", "The remaining notes are on the crystal's structure and ground state.", "The gap in r²SCAN is typically 20 to 30% too narrow, by our tests.", "With spin–orbit coupling a gap in r²SCAN is usually too narrow, so it needn't be nearer the real one than the gap without."], "caution": "Some of these results are doubtful; see the notes after them.", "structure": {"cell": {"a": 5.344, "c": 13.673}, "sites": [["Sr", "2b", 0, 0, 0.25], ["Sr", "4f", "1/3", "2/3", 0.6112], ["Sb", "2a", 0, 0, 0], ["B", "2c", "1/3", "2/3", 0.25], ["O", "6h", 0.4829, 0.9658, 0.25]], "relaxed_in": "r²SCAN", "starting_structure": "a calculated one, made by putting other elements into a structure from the Materials Project or the Crystallography Open Database and relaxing it with the learned potential PET-OMat"}, "values": {"host_band_gap_eV": 2.93, "stable_charges": [1, 0], "transition_levels": [{"charges": "+1/0", "above_valence_band_eV": 2.65, "below_conduction_band_eV": 0.28}], "formation_energy_with_fermi_level_at_valence_band_top_eV": {"+1": -1.53, "0": 1.12, "-1": 4.09}, "formation_energy_with_fermi_level_in_mid_gap_eV": -0.06, "growth_for_these_energies": {"favours_the_defect": "most", "chemical_potentials_from_elements_at_0_K_eV": {"Te": -3.22, "Sb": -2.37}, "in_equilibrium_with": ["solid SrB₆ from the Materials Project", "solid Sr₃(BO₃)₂ from the Materials Project", "solid SrO from the Materials Project", "solid SrTe from the Materials Project"]}, "unpaired_electrons": {"+1": 0, "0": 1}, "capture_of_a_carrier": {"charge_before": 0, "captures": "hole", "zero_phonon_line_eV": 2.65, "relaxation_energy_eV": 0.39, "mean_phonon_energy_meV": 44, "huang_rhys_factor": 8.9, "classical_barrier_to_nonradiative_capture_eV": 3.23, "emission_peak_if_radiative_eV": 2.26, "emission_width_at_300_K_eV": 0.37}}, "ground_state": {"method": "r²SCAN", "program": "our DFT code", "energy_above_hull_meV_per_atom": 0, "magnetic_order": "none"}, "notes_on_the_results": {"notes": ["Aligned by the mean electrostatic potential, HSE06's valence-band top lies 0.24 eV below r²SCAN's, and its conduction-band bottom 0.12 eV above r²SCAN's, whose gap is 2.57 eV with the supercell's settings. These values leave out spin–orbit coupling, which narrows the ground state's gap by 0.15 eV. Unless it is said below, a deep level stays put while those edges move, so its depth changes by that edge's shift.", "No negative state was found to be stable in the gap (though the crossing (0/−1) lies only 0.04 eV inside the conduction band).", "At a charge of +1, it has 8 Sr at 3.47 to 3.51 Å, where Sb had 8 Sr at 3.43 Å. At a charge of 0, with one unpaired electron and 66% of the atoms' spin on six Sr and one Sb, it has 8 Sr at 3.45 to 3.47 Å, where Sb had 8 Sr at 3.43 Å.", "At a charge of 0 the defect can capture a hole from the valence-band top, which frees 2.65 eV. The atoms then move, by 1.9 amu^½ Å in mass-weighted distance, and give 0.39 eV to phonons, so the emission peaks at 2.26 eV. Of that relaxation, 0.22 eV is the correction for the cell's size, mostly for the ions' polarisation beyond it. The motion and its forces are only those within the cell. By the forces that set off that motion, the phonons' mean energy is 44 meV, and so the Huang–Rhys factor is 8.9. That makes the band 0.31 eV wide at half its height in the cold, and 0.37 eV at 300 K. The two states' parabolas cross 3.2 eV up, which is the classical barrier to capture without light. Any error in HSE06's gap passes into these energies. Stiff modes rule the phonons' mean energy, so the Huang–Rhys factor is a lower bound. The hole is taken from its band's edge, though by this method it first traps itself in this crystal, by 0.32 eV, which would lower the zero-phonon line by as much. In our tests in GaN, this method's emission peaks were 0.15 to 0.9 eV too low.", "O₂ is taken as no richer than at 1000 K and 1 bar, and all else is at 0 K. With the Fermi level less than 1.53 eV above the valence-band top its energy is below zero, so it would form until it had pushed the Fermi level back.", "Only the nearest neighbours are listed, so longer bonds may be left out. HSE06 often makes so wide a gap too narrow, by a few tenths of an eV or, in the widest, by over 2 eV, so levels may lie further from one edge or both than is given, and one just inside the true gap may be missed. The edges' error also passes into the formation energies of charged states, and of those with a shallow or localised carrier."], "on_the_method": {"known_error": "Twenty donors' levels were 0.15 eV from measured ones on average, but the seven deeper than 0.1 eV were 0.4 off and the worst 1.4; formation energies were 0.5 eV off for Schottky and Frenkel pairs, nearly all in halides, and a like calculation of neutral oxygen vacancies was 0.8 eV off."}}, "run_times": {"this_property": ["Our DFT code, r²SCAN single point (16 atoms, 50 k-points): 6 s on 4 vCPUs (AMD EPYC 9R45).", "Our DFT code, HSE06 single point with band energies (16 atoms, 50 k-points, bands at 3 k-points): 56 s on 16 vCPUs (AMD EPYC).", "Our DFT code, r²SCAN single point with band energies (16 atoms, 108 k-points, bands at 4 k-points): 11 s on 4 vCPUs (Intel Xeon Platinum 8375C).", "Our DFT code, r²SCAN DFPT Γ-point phonons, permittivity and Born charges with their ground state (16 atoms, 50 k-points, further k-points of its own for the field's response): 5.2 min on 4 vCPUs (Intel Xeon Platinum 8175M).", "pydefect, finite-size charge corrections, 13 runs: 2 to 3 s each on 4 vCPUs (AMD EPYC), summing to 33 s.", "Its runs, timed or not, include those on the perfect crystal, and any on an element, but not those behind its hull of competing phases."]}}